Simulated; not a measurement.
{"material": "amorphous B₀.₈Ti₀.₂O₁.₃₇N₀.₁₅ on Si", "family": "amorphous insulators on silicon, germanium and other cubic channels", "design": {"channel": "Si", "host": "B", "guest": "Ti", "share": 0.2, "nitrogen": 0.1}, "what": "one cell of amorphous B₀.₈Ti₀.₂O₁.₃₇N₀.₁₅", "formula": "Ti10B40N8O68", "method": "Quenched from the melt with the learned potential PET-MAD, which also gave the vibrations, and relaxed with its cell in r²SCAN (our DFT code). The gap with vibrations is from one snapshot, so its difference from the gap at rest is noisy. A gap is at Γ. It passes over one filled level for every 20 anions, and up to as many empty ones that are spread over fewer than ten atoms. The optical permittivity is from r²SCAN in VASP.", "check_against_measurements": {"summary": "This method failed its check, against internal photoemission from one group on 12 channels and photoemission from seven groups on silicon. Between channels, a change in the insulator's conduction edge over the channel's valence edge was 0.68 eV off (root mean square), where 0.5 was allowed and predicting no change gives 0.70. A change of insulator was 0.69 eV off for electrons, against 0.64, and 0.87 for holes, against 0.92. Without silica, both were about twice as far off as predicting no change. Against internal photoemission, the conduction edges of insulators other than silica lay 0.5 eV too low on silicon, on average, and 0.5 eV too high on germanium. Barriers for holes were 0.7 eV too high on average, and Al₂O₃'s and HfO₂'s on silicon 0.9 to 2.3 eV too high. Nine of the alloy channels weren't compared, SiGe among them. The channel's gap, which the barrier for electrons subtracts, is unchecked, as are the density, the permittivity and the bonds.", "properties": {}}, "caveats": ["By our own rule, a cell is partly crystallised if its cations' strongest Bragg peak is over half a perfect crystal's. Glassy ones have 0.15 to 0.4 of it, and some lie between.", "The hybrid's gaps of these glasses can miss those of real films by about 2 eV either way. Silica's is 9.9 eV against a measured 8.9 (Afanas'ev and Stesmans, 2000)."], "quench_ps": 14.1, "partly_crystallised": false, "density_g_cm3": 2.059, "optical_permittivity_zz": 2.574, "gap_ev": {"r2scan": 3.78, "hse06": 4.95, "dielectric_dependent_pbe0": 7.049, "dielectric_dependent_pbe0_with_vibrations": 6.781}, "cations": {"B": {"anions_around": 2.95, "median_bond_angstrom": 1.372}, "Ti": {"anions_around": 5.3, "median_bond_angstrom": 1.875}}, "largest_force_left_ev_angstrom": 0.06, "structure_from_learned_potential": {"lattice_angstrom": [[11.966, 0.0, 0.0], [0.0, 11.966, 0.0], [0.0, 0.0, 11.966]], "sites_fractional": [["O", 0.3242, 0.6072, 0.3466], ["Ti", 0.9658, 0.2592, 0.3707], ["O", 0.0858, 0.6326, 0.0919], ["B", 0.557, 0.2067, 0.461], ["O", 0.8748, 0.9161, 0.6398], ["O", 0.25, 0.5797, 0.7925], ["O", 0.8157, 0.2777, 0.4012], ["O", 0.7844, 0.7647, 0.7565], ["B", 0.0025, 0.1489, 0.1396], ["B", 0.7647, 0.18, 0.4283], ["O", 0.1807, 0.2016, 0.0105], ["O", 0.419, 0.7606, 0.8189], ["N", 0.5855, 0.8649, 0.774], ["O", 0.0186, 0.7965, 0.5895], ["Ti", 0.8564, 0.4456, 0.6982], ["O", 0.3438, 0.0572, 0.8325], ["B", 0.7416, 0.6944, 0.4228], ["N", 0.5692, 0.2363, 0.7183], ["B", 0.787, 0.9879, 0.3547], ["B", 0.3753, 0.1618, 0.4025], ["B", 0.0892, 0.4852, 0.3511], ["B", 0.6728, 0.1879, 0.7242], ["Ti", 0.6684, 0.567, 0.2635], ["B", 0.8517, 0.7515, 0.8493], ["B", 0.9476, 0.4176, 0.1043], ["B", 0.0558, 0.7866, 0.8942], ["O", 0.8596, 0.4496, 0.8512], ["B", 0.4265, 0.549, 0.3609], ["Ti", 0.1866, 0.8671, 0.1039], ["B", 0.287, 0.1091, 0.7484], ["O", 0.4915, 0.9717, 0.0104], ["O", 0.534, 0.8734, 0.2783], ["O", 0.4071, 0.3708, 0.7577], ["N", 0.0019, 0.1753, 0.2431], ["B", 0.3078, 0.0061, 0.2729], ["O", 0.0525, 0.3853, 0.068], ["O", 0.6847, 0.511, 0.9351], ["O", 0.0538, 0.2132, 0.6955], ["O", 0.8179, 0.7084, 0.9466], ["B", 0.8173, 0.1395, 0.7562], ["Ti", 0.7189, 0.9217, 0.6986], ["O", 0.2542, 0.7331, 0.071], ["O", 0.4784, 0.1266, 0.4373], ["O", 0.8596, 0.3456, 0.0986], ["B", 0.3737, 0.7872, 0.7166], ["B", 0.5895, 0.2243, 0.1674], ["B", 0.6247, 0.8565, 0.3423], ["B", 0.0345, 0.5747, 0.1751], ["O", 0.936, 0.5207, 0.1527], ["B", 0.0224, 0.1434, 0.7769], ["O", 0.0317, 0.2128, 0.5003], ["O", 0.2147, 0.9327, 0.2884], ["O", 0.7134, 0.4364, 0.2049], ["O", 0.0331, 0.9371, 0.3728], ["O", 0.8258, 0.0841, 0.4039], ["O", 0.0311, 0.8969, 0.1784], ["O", 0.6636, 0.1723, 0.4776], ["O", 0.5056, 0.3034, 0.1594], ["O", 0.3074, 0.0963, 0.3407], ["B", 0.3035, 0.3245, 0.7937], ["O", 0.1959, 0.9652, 0.4856], ["B", 0.1698, 0.001, 0.5927], ["B", 0.2208, 0.6901, 0.7815], ["B", 0.1928, 0.6398, 0.0523], ["O", 0.2771, 0.2242, 0.7506], ["O", 0.6918, 0.9393, 0.1379], ["O", 0.2499, 0.0528, 0.6548], ["O", 0.3722, 0.9873, 0.184], ["B", 0.5284, 0.7896, 0.8458], ["O", 0.4318, 0.843, 0.6358], ["O", 0.1752, 0.4836, 0.4268], ["O", 0.6985, 0.249, 0.1447], ["O", 0.3183, 0.3507, 0.1145], ["O", 0.7072, 0.4738, 0.7359], ["O", 0.3388, 0.2676, 0.4256], ["B", 0.147, 0.945, 0.3859], ["O", 0.0992, 0.1118, 0.8568], ["N", 0.0583, 0.8414, 0.9988], ["O", 0.5279, 0.3178, 0.4626], ["B", 0.8004, 0.9244, 0.156], ["B", 0.9762, 0.8772, 0.0733], ["O", 0.9166, 0.106, 0.7949], ["O", 0.9475, 0.3559, 0.6107], ["B", 0.4093, 0.2813, 0.1015], ["O", 0.2667, 0.7522, 0.6971], ["O", 0.7671, 0.5923, 0.3798], ["N", 0.8555, 0.9375, 0.2656], ["O", 0.0063, 0.1131, 0.0355], ["Ti", 0.6839, 0.6528, 0.9937], ["B", 0.9871, 0.9036, 0.6183], ["B", 0.0089, 0.2615, 0.6011], ["O", 0.1506, 0.736, 0.8574], ["B", 0.7558, 0.3478, 0.1489], ["B", 0.4915, 0.306, 0.7354], ["B", 0.2431, 0.5103, 0.8815], ["B", 0.097, 0.1401, 0.9658], ["O", 0.0172, 0.3989, 0.3436], ["O", 0.0641, 0.9866, 0.6359], ["N", 0.2413, 0.3905, 0.8722], ["Ti", 0.196, 0.3526, 0.0239], ["B", 0.5373, 0.8775, 0.6642], ["O", 0.6803, 0.6572, 0.1432], ["O", 0.7794, 0.2475, 0.729], ["B", 0.4179, 0.3492, 0.4449], ["O", 0.0844, 0.5736, 0.2773], ["N", 0.7176, 0.0747, 0.7414], ["O", 0.9068, 0.5833, 0.655], ["O", 0.2302, 0.5459, 0.9929], ["O", 0.6864, 0.9464, 0.3797], ["B", 0.2815, 0.517, 0.4087], ["Ti", 0.5409, 0.9749, 0.1605], ["O", 0.7929, 0.738, 0.5128], ["O", 0.4067, 0.1935, 0.028], ["O", 0.523, 0.5604, 0.3076], ["B", 0.7452, 0.4773, 0.845], ["O", 0.9622, 0.7768, 0.8272], ["O", 0.5643, 0.1188, 0.2005], ["B", 0.9731, 0.9275, 0.2762], ["Ti", 0.3696, 0.0515, 0.9845], ["Ti", 0.8859, 0.7306, 0.6308], ["O", 0.6564, 0.7482, 0.3658], ["N", 0.3862, 0.4628, 0.4379], ["O", 0.2356, 0.973, 0.0192], ["O", 0.6138, 0.9192, 0.5882], ["O", 0.5749, 0.7364, 0.9356], ["O", 0.8665, 0.8962, 0.0645]]}, "structure_after_r2scan": {"lattice_angstrom": [[12.253, -0.147, 0.049], [-0.147, 12.101, -0.851], [0.049, -0.851, 11.545]], "sites_fractional": [["O", 0.3253, 0.5937, 0.3312], ["Ti", 0.9707, 0.2744, 0.4131], ["O", 0.1042, 0.655, 0.15], ["B", 0.5546, 0.2287, 0.4589], ["O", 0.8796, 0.8975, 0.6626], ["O", 0.2752, 0.5627, 0.824], ["O", 0.8214, 0.3126, 0.4722], ["O", 0.7703, 0.7413, 0.7428], ["B", 0.0029, 0.1665, 0.1571], ["B", 0.7642, 0.2134, 0.4579], ["O", 0.1899, 0.2001, 0.0182], ["O", 0.4251, 0.7668, 0.8399], ["N", 0.5833, 0.8577, 0.7666], ["O", 0.0039, 0.782, 0.5607], ["Ti", 0.8454, 0.4344, 0.6307], ["O", 0.3397, 0.034, 0.8422], ["B", 0.7204, 0.7306, 0.4191], ["N", 0.575, 0.2039, 0.7135], ["B", 0.791, 0.0212, 0.3584], ["B", 0.3711, 0.1785, 0.4187], ["B", 0.0943, 0.494, 0.3856], ["B", 0.6774, 0.1589, 0.7052], ["Ti", 0.6641, 0.5705, 0.2452], ["B", 0.8391, 0.7269, 0.8309], ["B", 0.9686, 0.4161, 0.1252], ["B", 0.0384, 0.7432, 0.8703], ["O", 0.8356, 0.4766, 0.7898], ["B", 0.429, 0.5489, 0.3481], ["Ti", 0.1677, 0.8627, 0.0876], ["B", 0.2895, 0.0835, 0.7595], ["O", 0.4922, 0.9681, 0.011], ["O", 0.5357, 0.9137, 0.2874], ["O", 0.4215, 0.3419, 0.7724], ["N", 0.9928, 0.1949, 0.2676], ["B", 0.3012, 0.0224, 0.2722], ["O", 0.0729, 0.3797, 0.1028], ["O", 0.6546, 0.5196, 0.8663], ["O", 0.0575, 0.2163, 0.717], ["O", 0.8131, 0.696, 0.9344], ["B", 0.8195, 0.1209, 0.7349], ["Ti", 0.7075, 0.8927, 0.6726], ["O", 0.246, 0.735, 0.0531], ["O", 0.4736, 0.1475, 0.4442], ["O", 0.8819, 0.3423, 0.1045], ["B", 0.3703, 0.7722, 0.7387], ["B", 0.6056, 0.2365, 0.1605], ["B", 0.6238, 0.8916, 0.3492], ["B", 0.0466, 0.5851, 0.2144], ["O", 0.9563, 0.526, 0.1688], ["B", 0.0193, 0.1399, 0.7819], ["O", 0.0546, 0.2059, 0.5109], ["O", 0.2081, 0.9453, 0.2669], ["O", 0.7307, 0.4427, 0.1958], ["O", 0.03, 0.9594, 0.3619], ["O", 0.8296, 0.1228, 0.4174], ["O", 0.0198, 0.9112, 0.159], ["O", 0.6575, 0.1953, 0.4719], ["O", 0.528, 0.3143, 0.1467], ["O", 0.2968, 0.1025, 0.3665], ["B", 0.32, 0.302, 0.8104], ["O", 0.1904, 0.9487, 0.4728], ["B", 0.1651, 0.981, 0.5893], ["B", 0.2224, 0.6553, 0.7993], ["B", 0.1914, 0.6414, 0.0753], ["O", 0.2892, 0.1976, 0.768], ["O", 0.6909, 0.9556, 0.1334], ["O", 0.2466, 0.0235, 0.6605], ["O", 0.3735, 0.0177, 0.1848], ["B", 0.5347, 0.798, 0.8513], ["O", 0.4152, 0.8197, 0.6482], ["O", 0.1913, 0.4878, 0.4425], ["O", 0.7142, 0.2508, 0.133], ["O", 0.3378, 0.3544, 0.1342], ["O", 0.6937, 0.438, 0.6639], ["O", 0.3423, 0.2875, 0.4417], ["B", 0.1411, 0.9517, 0.3707], ["O", 0.0918, 0.1042, 0.859], ["N", 0.0423, 0.8191, 0.9758], ["O", 0.5318, 0.3378, 0.4537], ["B", 0.7979, 0.9423, 0.1449], ["B", 0.9646, 0.8761, 0.0506], ["O", 0.9141, 0.1041, 0.7866], ["O", 0.9783, 0.359, 0.6243], ["B", 0.4242, 0.284, 0.1069], ["O", 0.267, 0.726, 0.7295], ["O", 0.7535, 0.6299, 0.3651], ["N", 0.854, 0.9685, 0.2579], ["O", 0.0136, 0.1227, 0.0479], ["Ti", 0.675, 0.6491, 0.9666], ["B", 0.9817, 0.8887, 0.6161], ["B", 0.0302, 0.2608, 0.6202], ["O", 0.1183, 0.6694, 0.8387], ["B", 0.775, 0.3478, 0.1432], ["B", 0.502, 0.275, 0.7414], ["B", 0.255, 0.496, 0.9063], ["B", 0.1008, 0.141, 0.9733], ["O", 0.0177, 0.4126, 0.3871], ["O", 0.0605, 0.9719, 0.6321], ["N", 0.2599, 0.3775, 0.8924], ["Ti", 0.2128, 0.3507, 0.0474], ["B", 0.5209, 0.8618, 0.6623], ["O", 0.6693, 0.6421, 0.1206], ["O", 0.7808, 0.2211, 0.7032], ["B", 0.4245, 0.3686, 0.447], ["O", 0.0836, 0.5815, 0.3232], ["N", 0.7231, 0.0504, 0.7148], ["O", 0.8815, 0.5686, 0.5821], ["O", 0.2198, 0.5358, 0.0218], ["O", 0.6977, 0.976, 0.3919], ["B", 0.2912, 0.5201, 0.4086], ["Ti", 0.5467, 0.9948, 0.1636], ["O", 0.7599, 0.7712, 0.5266], ["O", 0.4086, 0.1859, 0.0359], ["O", 0.5226, 0.5617, 0.2922], ["B", 0.7224, 0.4771, 0.7768], ["O", 0.9483, 0.7343, 0.7958], ["O", 0.575, 0.143, 0.2056], ["B", 0.968, 0.9522, 0.2637], ["Ti", 0.3681, 0.0392, 0.999], ["Ti", 0.8783, 0.7181, 0.6124], ["O", 0.6461, 0.7831, 0.3593], ["N", 0.3967, 0.4787, 0.4357], ["O", 0.2278, 0.9657, 0.0216], ["O", 0.5849, 0.898, 0.5768], ["O", 0.5892, 0.7577, 0.9383], ["O", 0.859, 0.9024, 0.0459]]}, "run_times": ["r²SCAN and HSE06 on the channel's crystal in our DFT code (8 atoms): 26 s on 16 vCPUs (Intel Xeon).", "melt, quench and vibrations of the glass with PET-MAD, 6 runs (126 atoms): 2,942 to 3,735 s each on 4 vCPUs (AMD EPYC).", "r²SCAN relaxation of the glass in our DFT code, 6 runs (126 atoms): 288 to 784 s each on 16 vCPUs (AMD EPYC, Intel Xeon).", "levels of the glass in our DFT code, once with HSE06 and twice with dielectric-dependent PBE0, 6 runs (126 atoms): 261 to 479 s each on 16 vCPUs (AMD EPYC, Intel Xeon).", "melt and quench of the insulator on the channel with PET-MAD, 10 runs (242 atoms): 743 to 1,336 s each on 16 vCPUs (AMD EPYC, Intel Xeon).", "r²SCAN relaxation of the stack in our DFT code, 10 runs (242 atoms): 150 to 382 s each on 16 vCPUs (AMD EPYC, Intel Xeon)."]}